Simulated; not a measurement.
{"formula": "Ca2MgZnN", "space_group": "P4/mmm", "property": "orbital make-up of the electronic states", "method": {"name": "r²SCAN, with Löwdin's projections of the states", "program": "our DFT code", "known_error": "In our tests on 61 crystals, our DFT code and VASP agreed within 0.05 eV on a centre and 1 point on a share nine times in ten, but another choice of orbitals often changes a share by 10 to 60% of itself, and typically moves a centre by 0.1 eV, or by 0.3 for an early metal's d and 0.7 for a metal's p."}, "notes": ["Our DFT code projects the states on free atoms' orbitals, made orthogonal by Löwdin's method, and our own script averages over energy, so counts and shares are approximate.", "A shell's centre is the mean energy of the middle 80% of its filled states, over all its element's atoms, and its marks are the means around their 10% and 90% points. Its count includes its share of the bonds, so a formally empty shell has one too.", "What a shell has below the lowest energy that is counted, as in the 2s bands of N, O and F, is left out, so its count can be short.", "In our tests against measurement (in arXiv:1505.05245 and arXiv:2007.11150), r²SCAN put the d states of Zn and Cd 1.6 to 3.2 eV too high.", "Energies are from the Fermi level, and states are counted down to −12 eV, or −17 for Zn 3d. A shell may have gaps between its marks, so its centre is a mean and needn't be a level. Weight in a distant band can pull a mark far out, and the centre too.", "Densities of states are of both spins, and are converged to about 5%, except beside narrow peaks and in dips. Those at the Fermi level are averaged over about 0.1 eV, so beside a steep edge they take in its tail.", "The empty d shell of Ca is projected on for the shares, and not for the counts.", "The d shell of Ca is wide enough to take in part of the neighbours' states, so its weight at the Fermi level can be too high."], "caution": "Some of these results are doubtful; see the notes after them.", "values": {"filled_shells": {"Zn 3d": {"electrons_per_atom": 10.0, "centre_eV": -7.19, "lower_mark_eV": -7.2, "upper_mark_eV": -7.1}, "N 2p": {"electrons_per_atom": 4.9, "centre_eV": -2.67, "lower_mark_eV": -4.0, "upper_mark_eV": -1.5}}, "states_at_the_fermi_level_per_eV_per_atom": 0.39, "mean_states_per_eV_per_atom_in_ranges_from_the_fermi_level": {"−1.5 to 0 eV": 0.39, "−0.3 to 0 eV": 0.42, "0 to 0.3 eV": 0.41, "0 to 1.5 eV": 0.37}, "shares_at_the_fermi_level_percent": {"Ca 3d": 43, "N 2p": 9, "the rest": 48}, "states_at_the_fermi_level_per_eV_per_atom_of_its_element": {"Ca 3d": 0.42, "Zn 3d": 0.003, "N 2p": 0.18}}, "structure": {"cell": {"a": 4.934, "c": 4.193}, "sites": [["Ca", "2e", 0, 0.5, 0.5], ["Mg", "1a", 0, 0, 0], ["Zn", "1c", 0.5, 0.5, 0], ["N", "1b", 0, 0, 0.5]], "relaxed_in": "r²SCAN", "starting_structure": "a calculated one from the Alexandria database"}, "ground_state": {"method": "r²SCAN", "program": "our DFT code", "energy_above_hull_meV_per_atom": 110, "magnetic_order": "antiferromagnetic"}, "notes_on_the_results": {"notes": ["Within 1.5 eV of the Fermi level the density of states, per eV and atom and averaged over about 0.1 eV, is highest (0.70) at −0.65 eV. It stays above half of that from −0.88 to +0.88 eV. Within 1.5 eV of the Fermi level it is lowest (0.087) at the lower end of that range.", "The rest of the states lies in shells that aren't named, such as most elements' outer s, or in no orbital, as between the atoms. At the Fermi level it is so large that the named shells are a poor description. Most metals' empty p shells aren't projected on, so their neighbours' counts and shares take in part of that weight.", "The remaining notes are on the crystal's structure and ground state.", "Only some starts reach its moments, and DFT often gives such a metal moments that the real one lacks, so this one's may not be real.", "In its magnetic order, a distortion strains the crystal by up to 0.3%, which is averaged out in the structure that is given."]}, "run_times": {"this_property": ["Our DFT code, r²SCAN single point with density of states, 6 runs (10 atoms, 1,456-point k-mesh for the density of states, spin-polarised): from 23 s (252 k-points) to 88 s (858 k-points) on 16 vCPUs, summing to 5.3 min.", "Of these, the runs added for the analysis of the shells (methods run: r²SCAN) used 44 vCPU-minutes.", "Of these, the runs added for the analysis of the Fermi level (methods run: r²SCAN) used 40 vCPU-minutes.", "A calculation may also rest on runs that weren't added for it."]}}